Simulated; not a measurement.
{"formula": "ScFeGa5", "space_group": "P4/mmm", "property": "altermagnetism and spin splitting", "method": {"name": "r²SCAN", "program": "dft", "known_error": "Its classing of a given order agreed with a second analysis for all 137 antiferromagnets in our tests, so it is as sure as the calculated order and structure."}, "notes": ["In the calculated order, spins are opposed in all of the Fe–Fe pairs at 4.13 Å and in none at 5.84 Å. The real crystal's pattern can be another.", "The remaining notes are on the crystal's structure and ground state.", "r²SCAN can give a metal moments that are too large, or that the real one lacks, and can choose the wrong order."], "values": {"is_altermagnet": false, "largest_spin_moment_within_a_sphere_μB": 1.98}, "structure": {"cell": {"a": 4.131, "c": 6.645}, "sites": [["Sc", "1a", 0, 0, 0], ["Fe", "1b", 0, 0, 0.5], ["Ga", "1c", 0.5, 0.5, 0], ["Ga", "4i", 0, 0.5, 0.302]], "relaxed_in": "r²SCAN", "starting_structure": "a calculated one from the Materials Project"}, "ground_state": {"method": "r²SCAN", "program": "dft", "energy_above_hull_meV_per_atom": 0, "magnetic_order": "antiferromagnetic"}, "notes_on_the_results": {"notes": ["It isn't an altermagnet, since a translation takes one spin's atoms to the other's, which makes the two spins' bands the same at every k-point. None of the orders that were searched is one."]}}